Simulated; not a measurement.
{"formula": "AgTa(AsO4)2", "space_group": "P-3m1", "property": "Bader charges", "method": {"name": "r²SCAN, with Bader's analysis of the density", "program": "our DFT code", "known_error": "In our tests on over 100 crystals, our DFT code's and VASP's mean charges of an element differed by 0.01 e in the median, and by about 0.3 e at most, in perchlorates, where our DFT code's match a calculation with all the electrons."}, "notes": ["Sites are numbered by element in the order of the structure's list, and are given only where an element's atoms differ by 0.05 e or more.", "A Bader charge is not an oxidation state: in a salt it's usually smaller, and in an alloy it also counts how the atoms share the space.", "Our own script averages the atoms' charges, and gives any maximum of the density on a bond between two like atoms of a non-metal or metalloid to those atoms.", "The values leave out spin–orbit coupling.", "The remaining notes are on the crystal's structure and ground state.", "r²SCAN puts Cu's and Ag's filled d levels too high, so such a compound's gap is typically 0.8 to 1.5 eV too narrow, and can close.", "With spin–orbit coupling a gap in r²SCAN is usually too narrow, so it needn't be nearer the real one than the gap without."], "values": {"mean_charges_e": {"Ag": 0.76, "Ta": 3.15, "As": 2.91, "O": -1.22}, "charges_of_unlike_sites_e": {"O1": -1.14, "O2": -1.24}, "mean_basin_volumes_Å3": {"Ag": 18.5, "Ta": 8.8, "As": 7.4, "O": 15.3}}, "structure": {"cell": {"a": 5.405, "c": 6.601}, "sites": [["Ag", "1a", 0, 0, 0], ["Ta", "1b", 0, 0, 0.5], ["As", "2d", "1/3", "2/3", 0.2171], ["O", "2d", "1/3", "2/3", 0.971], ["O", "6i", 0.1675, 0.8325, 0.3228]], "relaxed_in": "r²SCAN", "starting_structure": "a calculated one from the Alexandria database"}, "ground_state": {"method": "r²SCAN", "program": "our DFT code", "energy_above_hull_meV_per_atom": 75, "magnetic_order": "none"}, "run_times": {"this_property": ["Our DFT code, r²SCAN single point with Bader charges (12 atoms, 288 k-points): 16 s on 4 vCPUs (AMD EPYC)."]}}